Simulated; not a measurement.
{"formula": "Ag2GeS3", "space_group": "Imm2", "property": "Pockels effect", "method": {"name": "r²SCAN perturbation theory for χ⁽²⁾, the Raman tensors, the Born charges and the vibrations at Γ, in a clamped cell at 0 K and at low optical frequency", "program": "The DFT code, with our own scripts for combining those by Veithen, Gonze and Ghosez's formula", "known_error": "The error of these figures isn't known, since our tests against measurement counted no such run."}, "notes": ["The remaining notes are on the crystal's structure and ground state.", "r²SCAN puts Cu's and Ag's filled d levels too high, so such a compound's gap is typically 0.6 to 1.1 eV too narrow, and can close."], "caution": "Some of these results are doubtful; see the notes after them.", "values": {"largest_r_pm_per_V": null, "largest_n3r_pm_per_V": null, "largest_n3r_over_the_permittivity_along_the_field_pm_per_V": null}, "structure": {"cell": {"a": 3.761, "b": 11.754, "c": 6.039}, "sites": [["Ag", "4d", 0, 0.342, 0], ["Ge", "2a", 0, 0, 0.028], ["S", "2b", 0, 0.5, 0.2902], ["S", "4d", 0, 0.1575, 0.2161]], "relaxed_in": "r²SCAN", "starting_structure": "a calculated one from the Alexandria database"}, "ground_state": {"method": "r²SCAN", "program": "dft", "energy_above_hull_meV_per_atom": 28, "magnetic_order": "none"}, "notes_on_the_results": {"notes": ["This run failed a check, so its figures are only in these notes, as calculated, and aren't given as values. In r²SCAN the gap is only 0.15 eV, under our limit of 0.3 eV, below which a response of third order may be far off. In r²SCAN the least direct gap is only 0.26 eV, under our limit of 0.7 eV, below which a response of third order depends strongly on the gap, and may not be converged. In r²SCAN the least direct gap is only 0.26 eV, under our limit of 0.3 eV, below which the response to a field may not be converged.", "The electrons' response keeps r²SCAN's own gap, which is about 0.2 eV on its k-mesh, though a mesh can miss the band edges. The cell is clamped, as above its acoustic resonances, so the part that a piezoelectric strain adds is left out.", "r in pm/V, with its electrons' and its ions' parts in brackets, and x, y and z along a, b and c: r₅₁ = −25.5 (−28.5, +3.07), r₄₂ = −14.7 (−11.5, −3.18), r₂₃ = −11.7 (−12.0, +0.32), r₁₃ = −9.85 (−23.4, +13.5), r₃₃ = −7.25 (−8.92, +1.67), and symmetry gives the rest.", "The largest coefficient for any polarisation of the light and direction of the field is 26.9 pm/V, for light polarised at θ = 45° from z and φ = 0° from x, and a field at θ = 71° from z and φ = 0° from x. The clamped permittivity along that field is 16.9.", "Of that coefficient, taken as positive, the electrons give +32.2 pm/V and the ions −5.36. The ions' largest parts come from the vibrations at 180 cm⁻¹ (−4.47 pm/V, with its kinetic energy 78% on S, 12% on Ge and 10% on Ag), 220 cm⁻¹ (+3.29 pm/V, with 79% on S and 21% on Ge) and 66 cm⁻¹ (−1.73 pm/V, with 48% on Ge, 33% on Ag and 19% on S).", "The electrons' refractive index n at low frequency is 3.149 for light polarised along a, 2.781 along b and 2.849 along c. A field E changes the refractive index n by −n³rE/2.", "The product n³r reaches 728 pm/V, for about the same light and field as r.", "The ratio of n³r to the clamped permittivity along the field reaches 48.2 pm/V, for light polarised at θ = 53° from z and φ = 0° from x, and a field at θ = 39° from z and φ = 0° from x. There n is 3.029, the clamped permittivity is 12.8, and r is 22.3 pm/V, of which the electrons give +31.3 pm/V and the ions −9.01. The ions' largest parts come from the vibrations at 397 cm⁻¹ (−3.50 pm/V, with its kinetic energy 79% on S and 21% on Ge) and 256 cm⁻¹ (−3.37 pm/V, with 83% on S).", "The remaining notes are on the crystal's structure and ground state.", "The crystal lies 28 meV per atom above another structure of this formula, one from our own calculations in space group Cc.", "Another structure of this formula, one from the Materials Project in space group Cmc2_1, lies 22 meV per atom below the crystal."]}, "run_times": {"this_property": ["r²SCAN DFPT Raman tensors and χ⁽²⁾ with their ground state (6 atoms, 72 k-points, 4,608-point k-mesh for the density and further k-points of its own for the field's response): 5.8 min on 16 vCPUs (AMD EPYC).", "r²SCAN DFPT Γ-point phonons, permittivity and Born charges with their ground state (6 atoms, 288 k-points, further k-points of its own for the field's response): 53 s on 16 vCPUs (AMD EPYC).", "Together these used 1.8 vCPU-hours."]}}